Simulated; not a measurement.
{"step": "CH3C(C)CHC(CH)CH3* + O* → CH3C(CH)CHC(C)CH2* + OH*", "face": "Ru(10-15)", "about": "Part of a network of reactions for the thermal atomic layer deposition of Ru on itself. The slab was cut from the crystal at rev-vdW-DF2's lattice (a = 2.711, c = 4.276 Å), and is 7.2 Å thick, with its lowest 50% of atoms held. It has narrow (0001) terraces, between steps of both close-packed sorts. In rev-vdW-DF2's tests of this slab with Cl, CO and an adatom, a finer k-mesh than the energies' moved an energy of adsorption by up to 0.01 eV (0.6%), a wider cell (where the site was the same) by 0.01 eV (0.6%), and more held layers by 0.13 eV (7.0%), where the percentages are of those energies' mean size.", "method": "Plane-wave PAW DFT in our DFT code. rev-vdW-DF2 made the structures and vibrations, from starts that learned potentials proposed, and r²SCAN+rVV10, optB88-vdW and RPBE are single points on those structures. optB88-vdW is close kin to rev-vdW-DF2, so their agreement shows little, and RPBE has no dispersion, so it binds large fragments too weakly. A star marks what is adsorbed. Each fragment is alone in its cell on a clean face, where a film that grows is crowded and rough. Energies are electronic, with no zero-point energy unless they say so. The slab is Ru80, with its lowest 40 atoms held, in a cell of 1.35 nm² by 25 Å, with a dipole correction. Its k-mesh is 2×2 shifted for structures and 3×3 for energies, which are extrapolated from a Gaussian smearing of 0.2 eV. Each energy had a search for lower electronic states. rev-vdW-DF2's also tested for a magnet, and the other methods have spin only where it found one. Wavenumbers are with the slab held still, so by the reduced mass the stretch of a bond to one of its atoms is too low, by up to about half where that atom is much the lighter. Reactants and products are each at their lowest found, and apart, from runs that aren't among those timed here. Atoms count as bonded within 1.22 times the sum of their covalent radii plus 0.1 Å, and hollows of different stacking aren't told apart.", "search": "The learned potential PET-MAD began 18 scans and 40 guesses with the bonds half made, and refined the lowest, which it also tried at 24 other places. Another learned potential climbed from 32 copies of the lowest tops. DFT tried 2 of the lowest paths, and a lower one may exist. Moves between sites and conformers are taken to be faster than the step. One calculator jumped between all these structures, which is the likely cause of any warning on its trajectory's energy.", "known_errors": ["Against 15 barriers of small molecules on Ru, Rh, Ir and NiAl, derived from measurements (three are those of functionals that match molecular beams, one of them RPBE), the mean absolute error was 0.41 eV (46% of the mean size) in rev-vdW-DF2, 0.50 (55%) in r²SCAN+rVV10, 0.35 (39%) in optB88-vdW and 0.16 (18%) in RPBE. On average rev-vdW-DF2 put the 7 from the gas 0.56 eV (77%) too low, the 5 splittings on the surface 0.29 eV (31%) too low and the 3 recombinations 0.28 eV (22%) too high. In rev-vdW-DF2, 29 differences between them of over 0.2 eV (0.87 on average) were 58% off, and 86% had the right sign. So rev-vdW-DF2 missed our pass mark (0.2 eV and 25%, with differences under 50% off and 85% right in sign). RPBE met it. Trends between faces are barely tested. No measured case had a halogen, a precursor or a large ligand, or was on Mo or a silicide.", "A random 162 steps were searched again on PET-MAD alone, about three times as hard and from another seed. In rev-vdW-DF2 its top was over 0.1 eV lower (about 14% of a typical barrier) in 24, and that much higher in 11. Only 10 of the lower ones were converged saddles that lead to the products, and those were at most 0.5 eV lower.", "As a test of the program alone, VASP made r²SCAN+rVV10 single points on the same structures for 1099 steps of smaller fragments without spin. Its barriers differed from our DFT code's by a mean 0.004 eV (0.6% of their mean size), and by at most 0.03."], "outcome": "The top is a saddle that was converged on DFT's forces, with a negative curvature along its mode. DFT relaxations from its two sides gave the structures before and after it. Those could stop at 0.05 eV/Å, so either may be a shelf and no true minimum.", "top_above_the_reactants_eV": {"rev-vdW-DF2": 1.32, "r²SCAN+rVV10": 1.46, "optB88-vdW": 1.26, "RPBE": 1.29, "range": "0.20 eV, 15% of their mean size (0.20 eV without RPBE)"}, "reaction_energy_eV": {"rev-vdW-DF2": 0.05, "r²SCAN+rVV10": 0.12, "optB88-vdW": -0.1, "RPBE": -0.3, "range": "0.42 eV, 295% of their mean size (0.22 eV without RPBE)", "signs": "differ"}, "rates": {"about": "By transition-state theory, at kT/h over the highest in free energy of the top and the two sides, with no tunnelling, diffusion or count of equivalent paths. Where two fragments meet, a constant is per site, and is to be multiplied by both coverages. The adsorbate's atoms vibrate harmonically on a rigid slab, with imaginary modes and those under 50 cm⁻¹ raised to that, which understates the entropy of what is loosely bound.", "°C": [200, 300, 400], "forward": {"rev-vdW-DF2_zero_point_change_to_the_top_eV": -0.1, "rev-vdW-DF2_prefactor_over_the_top_at_300_°C_per_s": "5.1e+12", "log10_rate_constant_per_s": {"rev-vdW-DF2": [-0.4, 1.9, 3.6], "r²SCAN+rVV10": [-1.9, 0.7, 2.5], "optB88-vdW": [0.3, 2.5, 4.1], "RPBE": [0.0, 2.3, 3.8], "range": [2.2, 1.8, 1.6], "range_without_RPBE": [2.2, 1.8, 1.6]}}, "backward": {"rev-vdW-DF2_zero_point_change_to_the_top_eV": -0.22, "rev-vdW-DF2_prefactor_over_the_top_at_300_°C_per_s": "2.1e+12", "log10_rate_constant_per_s": {"rev-vdW-DF2": [1.1, 3.1, 4.5], "r²SCAN+rVV10": [0.3, 2.4, 3.9], "optB88-vdW": [0.2, 2.3, 3.8], "RPBE": [-2.2, 0.3, 2.1], "range": [3.3, 2.8, 2.4], "range_without_RPBE": [0.9, 0.8, 0.7]}}}, "in_rev-vdW-DF2": {"apart": {"CH3C(C)CHC(CH)CH3*": "C to 3 Ru (×2); C to 2 Ru (×2); C to 1 Ru (×3); H to 1 Ru (×3)", "O*": "O to 2 Ru", "CH3C(CH)CHC(C)CH2*": "C to 3 Ru (×2); C to 1 Ru (×4)", "OH*": "O to 2 Ru"}, "along_the_path": {"before": {"eV_against_the_top_on_the_structures_mesh": -0.94, "parting_C3–H5_Å": 1.1, "forming_H5–O16_Å": 2.65, "bonded": "C to 3 Ru (×2); C to 1 Ru (×2); C to 2 Ru; H to 1 Ru (×2); O to 2 Ru"}, "top": {"eV_against_the_top_on_the_structures_mesh": 0.0, "parting_C3–H5_Å": 1.44, "forming_H5–O16_Å": 1.2, "bonded": "C to 3 Ru (×2); C to 1 Ru (×2); C to 2 Ru; H to 1 Ru (×2); O to 2 Ru"}, "after": {"eV_against_the_top_on_the_structures_mesh": -0.37, "parting_C3–H5_Å": 2.42, "forming_H5–O16_Å": 0.98, "bonded": "C to 3 Ru (×2); C to 1 Ru (×2); C to 2 Ru; H to 1 Ru (×2); O to 2 Ru"}}, "at_the_top": {"bonds_to_the_slab_Å": {"C1–Ru(s)": [2.03, 2.04, 2.05], "C7–Ru(s)": [2.17], "C9–Ru(s)": [2.29, 2.49], "C10–Ru(s)": [2.08, 2.09, 2.21], "H11–Ru(s)": [1.82], "C12–Ru(s)": [2.52], "H15–Ru(s)": [1.95], "O16–Ru(s)": [1.99, 2.05]}, "own_bonds_Å": {"C1–C2": 1.45, "C2–C3": 1.42, "C2–C7": 1.47, "C7–C9": 1.47, "C9–C10": 1.49, "C10–H11": 1.22, "C9–C12": 1.52, "C12–H15": 1.16, "H5–O16": 1.2}, "bader_charge_e": -1.73, "bader_charges_e": {"C1": -0.49, "C2": -0.01, "C3": -0.15, "C7": -0.14, "C9": -0.11, "C10": -0.41, "C12": -0.03, "O16": -0.95}, "work_function_eV": {"clean": 4.87, "with_it": 4.44}, "d_band_centre_of_the_bonded_atoms_when_clean_eV": -1.44, "largest_move_of_a_slab_atom_Å": 0.14, "wavenumbers_cm-1": "1437i 131 144 170 187 239 245 277 315 326 381 429 431 443 468 484 549 561 579 598 606 658 810 866 913 922 953 996 1020 1091 1163 1178 1226 1259 1286 1309 1366 1382 1401 1442 1512 1839 2352 2933 2995 3018 3035 3085", "structure_Å": "C1 0.00 0.00 0.01; C2 0.57 0.10 1.34; C3 0.49 -0.97 2.26; H4 0.72 -0.76 3.31; H5 1.58 -1.83 1.87; H6 -0.31 -1.70 2.08; C7 1.30 1.34 1.64; H8 1.83 1.33 2.61; C9 0.93 2.67 1.15; C10 -0.14 2.80 0.12; H11 -1.16 2.77 0.79; C12 1.15 3.83 2.11; H13 0.17 4.18 2.49; H14 1.81 3.55 2.94; H15 1.56 4.82 1.70; O16 2.57 -2.29 1.40; Ru(s) 0.25 1.45 -1.42; Ru(s) 0.55 -1.28 -1.48; Ru(s) -1.91 -0.18 -0.64; Ru(s) 2.58 1.66 -0.08; Ru(s) 2.22 4.41 -0.09; Ru(s) -0.05 4.17 -1.45; Ru(s) -2.17 2.57 -0.71; Ru(s) 3.07 -3.64 -0.06; Ru(s) 2.92 -1.02 -0.10"}}, "run_times": ["a search for a fragment's poses with the learned potential PET-MAD (95 atoms): 891 s on 16 vCPUs (AMD EPYC).", "a search for a step's saddles with the learned potential PET-MAD (96 atoms): 2,580 s on 16 vCPUs (Intel Xeon).", "rev-vdW-DF2 search for a saddle and its ends in our DFT code, with the learned potential PET-MAD choosing the steps (96 atoms): 961 s on 16 vCPUs (AMD EPYC).", "rev-vdW-DF2 relaxation of a slab in our DFT code (80 atoms): 45 s on 16 vCPUs (AMD EPYC).", "rev-vdW-DF2 single point on a slab in our DFT code, with a search for lower electronic states, 3 runs (80 to 96 atoms): 31 to 626 s each on 16 vCPUs (AMD EPYC, Intel Xeon).", "r²SCAN+rVV10 single point on a slab in our DFT code, with a search for lower electronic states, 2 runs (80 to 96 atoms): 170 to 461 s each on 16 vCPUs (AMD EPYC, Intel Xeon).", "optB88-vdW single point on a slab in our DFT code, with a search for lower electronic states, 2 runs (80 to 96 atoms): 45 to 113 s each on 16 vCPUs (AMD EPYC).", "RPBE single point on a slab in our DFT code, with a search for lower electronic states, 2 runs (80 to 96 atoms): 39 to 84 s each on 16 vCPUs (AMD EPYC, Intel Xeon).", "searches for saddles and their ends with a learned potential, and not DFT (96 atoms): 34 s on one shared H100.", "rev-vdW-DF2 force constants of an adsorbate by finite differences in our DFT code, 3 runs (96 atoms): 809 to 1,626 s each on 16 vCPUs (AMD EPYC, Intel Xeon)."]}